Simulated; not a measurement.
{"formula": "CaMg3Pd4", "space_group": "P4/mmm", "property": "Bader charges", "method": {"name": "r²SCAN, with Bader's analysis of the density", "program": "our DFT code", "known_error": "In our tests on over 100 crystals, our DFT code's and VASP's mean charges of an element differed by 0.01 e in the median, and by about 0.3 e at most, in perchlorates, where our DFT code's match a calculation with all the electrons."}, "notes": ["Sites are numbered by element in the order of the structure's list, and are given only where an element's atoms differ by 0.05 e or more.", "A Bader charge is not an oxidation state: in a salt it's usually smaller, and in an alloy it also counts how the atoms share the space.", "Our own script averages the atoms' charges, and gives any maximum of the density on a bond between two like atoms of a non-metal or metalloid to those atoms.", "Electrons between the atoms, as in an electride, count as an atom's unless the density has a maximum there."], "values": {"mean_charges_e": {"Ca": 1.3, "Mg": 1.56, "Pd": -1.5}, "charges_of_unlike_sites_e": {"Mg1": 1.57, "Mg2": 1.52, "Mg3": 1.59}, "mean_basin_volumes_Å3": {"Ca": 12.0, "Mg": 5.9, "Pd": 26.8}}, "structure": {"cell": {"a": 4.546, "c": 6.621}, "sites": [["Ca", "1a", 0, 0, 0], ["Mg", "1b", 0, 0, 0.5], ["Mg", "1c", 0.5, 0.5, 0], ["Mg", "1d", 0.5, 0.5, 0.5], ["Pd", "4i", 0, 0.5, 0.269]], "relaxed_in": "r²SCAN", "starting_structure": "a calculated one from the Alexandria database"}, "ground_state": {"method": "r²SCAN", "program": "our DFT code", "energy_above_hull_meV_per_atom": 44, "magnetic_order": "none"}, "run_times": {"this_property": ["Our DFT code, r²SCAN single point with Bader charges (8 atoms, 640 k-points): 18 s on 4 vCPUs (AMD EPYC)."]}}